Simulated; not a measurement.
{"formula": "MgB2", "space_group": "P6/mmm", "property": "a structure, formation energy and energy above competing phases from up to four learned potentials", "method": {"name": "a look by learned potentials, starting from the crystal as relaxed in r²SCAN", "program": "UPET 0.3.1; MACE 0.3.16; ASE 3.30", "run_in": "the learned potential PET-MAD", "as_run": ["Learned potentials relaxed the crystal again, with its symmetry kept, so the structure and all values here come from their relaxations and not from DFT's. They give no moments and no gap. This is PET-MAD's structure."], "in_general": "Up to four learned potentials, and not DFT, relax the crystal, its elements and its likeliest competing phases: PET-MAD 1.6 and PET-OMATPES, which learned r²SCAN, and PET-OMat and MACE-MPA-0, which learned PBE. The first that suits it gives the values. None has dispersion or tells magnetic orders apart. For nine in ten dense, nonmagnetic crystals, volume was within 1% of r²SCAN's, and energy above competing phases within 25 meV per atom. ASE relaxes each structure, and our own scripts compare their energies. A gas is taken as a solid, with a fixed correction to r²SCAN's gas in the potentials that learned that functional."}, "notes": ["potential | learned from | space group | volume (Å³ per atom) | formation energy (eV per atom) | height above the lowest mixture (meV per atom)", "Fixed settings of the potentials' relaxations of a crystal and its competing phases, unless a run says otherwise: BFGS moves the atoms and the cell together, in steps of up to 0.15 Å, until the forces are under 0.003 eV/Å or ten energies in a row lie within 0.04 meV per atom. It stops after 300 steps, or fewer in a cell of over 20 atoms, and has then settled only if its energy moved by under 2 meV per atom in the last fifth of those steps."], "values": {"volume_in_a_learned_potential_at_its_own_relaxed_structure_in_Å³_per_atom": 9.37, "formation_energy_in_a_learned_potential_at_its_own_relaxed_structures_in_eV_per_atom": -0.195, "energy_above_competing_phases_in_a_learned_potential_at_its_own_relaxed_structures_in_meV_per_atom": -43}, "structure": {"cell": {"a": 3.068, "c": 3.514}, "sites": [["Mg", "1a", 0, 0, 0], ["B", "2d", "1/3", "2/3", 0.5]], "relaxed_in": "r²SCAN", "starting_structure": "a measured one from the Crystallography Open Database"}, "notes_on_the_results": {"notes": ["Learned potentials relaxed the crystal again, with its symmetry kept, so the structure and all values here come from their relaxations and not from DFT's. They give no moments and no gap. This is PET-MAD's structure.", "Relaxed MgB₂: space group P6/mmm, 3 atoms in the primitive cell, 9.37 Å³ per atom, 2.71 g/cm³", "{\"group\": \"P6/mmm\", \"cell\": {\"a\": 3.06, \"c\": 3.467}, \"sites\": [[\"Mg\", \"1a\", 0, 0, 0], [\"B\", \"2d\", \"1/3\", \"2/3\", 0.5]]}", "Neighbours: Mg has 12 B at 2.48 Å. B has 3 B at 1.77 Å and 6 Mg at 2.48 Å. The shortest Mg–Mg distance is 3.06 Å.", "PET-MAD | r²SCAN | P6/mmm | 9.37 | −0.195 | −43", "PET-OMATPES | r²SCAN | P6/mmm | 9.54 | −0.184 | −48", "PET-OMat | PBE | P6/mmm | 9.62 | −0.123 | −18", "MACE-MPA-0 | PBE | P6/mmm | 9.46 | −0.145 | −25", "Each potential's energies are on its own scale. It relaxed the elements too, and the listed phases that were likeliest to compete: 4 compounds of other formulas. In PET-MAD the energy above these competing phases is −43 meV per atom, which is the height above the mixture.", "In PET-MAD, PET-OMat and MACE-MPA-0, the lowest mixture is 56% MgB (from Alexandria, space group R-3m) and 44% MgB₇ (from the Materials Project, space group Imma), by atoms. In PET-OMATPES, it is 56% MgB₄ (from the Materials Project, space group Pnma) and 44% MgB (from Alexandria, space group R-3m), by atoms.", "Relaxing the crystal took 6 steps in PET-MAD, 5 steps in PET-OMATPES (from PET-MAD's result), 5 steps in PET-OMat and 4 steps in MACE-MPA-0."]}, "run_times": {"this_calculation": ["The learned potentials MACE-MPA-0, PET-MAD, PET-OMat and PET-OMATPES, relaxation in each, 9 runs: from 18 s (3 atoms) to 46 s (32 atoms) on 4 vCPUs (AMD EPYC), summing to 4.2 min."]}}